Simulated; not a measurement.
{"formula": "V2Pt9Ga", "space_group": "P4/mmm", "property": "magnetic ground state among collinear orders", "method": {"name": "r²SCAN", "program": "dft", "known_error": "On metals of V to Ni other than oxides and halides in our tests, it told rightly whether a magnet has a net moment or is an antiferromagnet in 82 of 96, made strong magnets' net moments 14% too large on average, and gave moments to 13 of 22 that have no magnetic order. Its competing phases and elements may have used any of our builds. Put on one zero, their energies agreed within 0.13 meV per atom in nine of ten, but about one magnetic run in fifty ended in another state."}, "notes": ["The moments are spins alone, and a site's is that within a sphere whose radius is about 0.4 of its atom's shortest bond.", "A label such as Pt1 counts that element's sites, in the structure's order.", "The values with spin–orbit coupling rest on a further run, with no atom moved and the spins started along c. All the others leave it out.", "Plain r²SCAN's moments in the antiferromagnetic metals that we tested were about right where the measured ones are large, but 1 to 2 μB too high where those are about 2 μB or less. Plain r²SCAN also gives moments, small or large, to many metals that have no magnetic order."], "caution": "Some of these results are doubtful; see the notes after them.", "structure": {"cell": {"a": 3.891, "c": 11.765}, "sites": [["V", "2g", 0, 0, 0.3301], ["Pt", "1c", 0.5, 0.5, 0], ["Pt", "2e", 0, 0.5, 0.5], ["Pt", "2h", 0.5, 0.5, 0.3347], ["Pt", "4i", 0, 0.5, 0.1706], ["Ga", "1a", 0, 0, 0]], "relaxed_in": "r²SCAN", "starting_structure": "a calculated one from the Alexandria database"}, "values": {"magnetic_order": "antiferromagnetic", "kind_of_order_is_decided_in_this_method": true, "net_moment_μB_per_formula_unit": 0.0, "site_moments_μB": {"V": [1.41, -1.41], "Pt1": [0.04, -0.04], "Pt3": [0.05, -0.05], "Pt4": [0.04, -0.04]}, "with_spin_orbit": {"sizes_of_spin_moments_μB": {"V": 1.44}}, "without_it_on_the_same_k_points": {"sizes_of_spin_moments_μB": {"V": 1.46}}, "list_of_orders": [{"order": "the ground state's order (spins opposed in none of the V–V pairs at 3.89 Å, all at 3.99 Å and none at 7.77 Å)", "energy_meV_per_magnetic_atom": -19.7}, {"order": "spins opposed in none of the V–V pairs at 3.89 Å, all at 3.99 Å and all at 7.77 Å", "energy_meV_per_magnetic_atom": -12.0}, {"order": "spins opposed in none of the V–V pairs at 3.89 Å, none at 3.99 Å and all at 7.77 Å", "energy_meV_per_magnetic_atom": -2.8}, {"order": "parallel spins", "energy_meV_per_magnetic_atom": 0}, {"order": "spins opposed in all of the V–V pairs at 3.89 Å, all at 3.99 Å and all at 7.77 Å", "energy_meV_per_magnetic_atom": 28}]}, "ground_state": {"method": "r²SCAN", "program": "dft", "energy_above_hull_meV_per_atom": 2}, "notes_on_the_results": {"notes": ["By their coarse meshes of k-points, the list's energies can be several meV off.", "Spins are parallel out to 3.89 Å, and opposed in all of the V–V pairs at 4.00 Å and in none at 5.50 Å. The spins form (001) layers 4.0 to 7.8 Å apart, two up and two down.", "This is the lowest state found from 13 collinear starts. The list's distances and energies, per V, are from rougher runs with fewer k-points, on the structure relaxed from parallel spins. With the two compared states relaxed and with the full k-points, this state lies 13.3 meV per V below parallel spins. The list leaves out further states, from +28 up."]}}